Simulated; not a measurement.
{"formula": "V(SO4)F", "space_group": "P-1", "property": "effective masses", "method": {"name": "r²SCAN+U without spin–orbit coupling or phonons, as the bare bands' conductivity masses, averaged over each edge's carriers at 300 K", "program": "The DFT code and BoltzTraP2 26.3.1"}, "notes": ["A carrier's mass is the harmonic mean over directions.", "The distance to the next band is the least at one k-point, among the states within 0.1 eV of the edge.", "A density-of-states mass is that of one band with both spins which would hold as many carriers.", "The moments are held in their order, which a real crystal may have lost at 300 K. Another order, even of nearly the same energy, can halve or double a heavy mass.", "These masses can depend strongly on the U, and with the same U two codes differed by a quarter in one of our tests. Real carriers in such a crystal may hop as small polarons, which are left out.", "Coordinates of k are in the reciprocal axes of the conventional cell.", "The remaining notes are on the crystal's structure and ground state.", "In our tests on oxides, the gap in r²SCAN with a U missed measured ones by 0.5 eV on average, and was about as often too wide as too narrow.", "r²SCAN+U can choose the wrong magnetic order, or give one to a crystal that really has none."], "caution": "Some of these results are doubtful; see the notes after them.", "structure": {"cell": {"a": 5.151, "b": 5.187, "c": 7.269, "alpha": 108.18, "beta": 109.31, "gamma": 95.24}, "sites": [["V", "1a", 0, 0, 0], ["V", "1b", 0, 0, 0.5], ["S", "2i", 0.3336, 0.6343, 0.2622], ["O", "2i", 0.1314, 0.6699, 0.37], ["O", "2i", 0.2692, 0.761, 0.1022], ["O", "2i", 0.3113, 0.3322, 0.1634], ["O", "2i", 0.3788, 0.2468, 0.582], ["F", "2i", 0.112, 0.9425, 0.7644]], "relaxed_in": "r²SCAN+U (U = 1 eV on V)", "starting_structure": "a guess, made by putting other elements into another crystal's structure, and relaxing or resizing it with learned potentials"}, "values": {"electron_mass_mₑ": 6.5, "electron_masses_by_direction_mₑ": {"at 17° from c": 3.3, "at 13° from b": 12, "at 14° from the normal to the bc plane": 14}, "electron_density_of_states_mass_mₑ": 3.8, "effective_density_of_conduction_states_at_300_K_per_cm3": 1.8e+20, "conduction_bottom_at": "zone-boundary point k = (0, 0.5, 0)", "distance_to_the_next_conduction_band_of_its_spin_eV": 0.2, "distance_to_the_conduction_bottom_of_the_other_spin_eV": 1.27, "hole_mass_mₑ": 3.5, "hole_masses_by_direction_mₑ": {"at 9° from [1−11]": 2.2, "at 31° from [110]": 3.1, "at 11° from [1−1−1]": 10}, "hole_density_of_states_mass_mₑ": 2.5, "effective_density_of_valence_states_at_300_K_per_cm3": 1e+20, "valence_top_at": "zone-boundary point k = (0.5, −0.5, 0)", "distance_to_the_next_valence_band_of_its_spin_eV": 0.09, "distance_to_the_valence_top_of_the_other_spin_eV": 1.77}, "ground_state": {"method": "r²SCAN+U", "program": "dft", "energy_above_hull_meV_per_atom": 0, "magnetic_order": "ferromagnetic", "kind_of_order_is_decided_in_this_method": false}, "notes_on_the_results": {"notes": ["The gap of these bands, 1.28 eV, is well under HSE06's, 2.98, but HSE06 can overstate the gaps of such compounds, so either may be the nearer.", "The remaining notes are on the crystal's structure and ground state.", "The magnetic order is undecided, since the lowest states are too close to rank with confidence.", "The gap depends on the order: in r²SCAN+U and on the same k-points, another state, with opposed spins and no net moment, has a gap that is 0.28 eV wider."], "on_the_method": {"known_error": "We have no test on magnets or on bands as narrow as its electrons' and holes', whose masses depend strongly on the functional and the U, and whose real carriers often hop as small polarons."}}, "run_times": {"this_property": ["r²SCAN+U single point with band energies, 4 runs (14 atoms, 280 k-points, spin-polarised): from 26 s (bands at 291 k-points) to 29 s (bands at 320 k-points) on 16 vCPUs (AMD EPYC), summing to 1.9 min.", "BoltzTraP2, band interpolation and Boltzmann transport (14 atoms, 6 bands, 421 irreducible k-points): 5 s on 4 vCPUs (AMD EPYC).", "Together these used 30 vCPU-minutes."]}}